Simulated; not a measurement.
{"formula": "Cs2RbPuO5", "space_group": "Immm", "property": "relaxed structure and formation energy", "method": {"name": "r²SCAN+U (U = 1 eV on Pu)", "program": "dft", "known_error": "On 18 oxides and halides of Np and Pu in our tests, each left out of the fit of its elements' energies, it missed measured formation enthalpies by 0.04 eV per atom on average, but, partly against estimated enthalpies, it put some halides 0.05 to 0.27 too low."}, "notes": ["A learned potential took the relaxation's first steps, and DFT finished it. No distortion of lower symmetry was looked for, except any that an order of spins or orbitals brings, so the crystal may be unstable against one.", "The values with spin–orbit coupling rest on a further run, with no atom moved and the spins started along c. All the others leave it out.", "The hull is built from a list of measured and predicted phases of these elements, in the same method. Most of those were relaxed by a learned potential and then loosely by DFT, which in a few left the potential's cell as it was.", "The energies of the metals with a U, and of O₂, F₂ and Cl₂, each have a shift that is fitted to measured formation enthalpies.", "The density takes Pu's mass number as 244.", "A label such as O1 counts that element's sites, in the structure's order.", "The formation energy is relative to bcc Cs, bcc Rb, Pu's fitted energy and O₂'s fitted energy.", "Our list of phases has no other structure of this formula, so none was compared.", "The moments on plutonium are the spins alone, without the orbital moment, which opposes the spin and is usually as large or larger. The real moments on plutonium, and their order, may be quite different, or they may vanish.", "Plutonium has no stable isotope, so this crystal is radioactive.", "Its gap is called direct or indirect in the zone of the magnetic cell, which is twice as large as the crystal's primitive cell and folds its bands.", "The formation energy isn't corrected for spin–orbit coupling.", "In our tests on NpO₂ and PuO₂, the gap in r²SCAN+U was 0.9 to 1.4 eV too narrow (against the measured gaps in McCleskey et al., J. Appl. Phys. 113, 013515, 2013).", "With spin–orbit coupling a gap in r²SCAN+U is usually too narrow, so it needn't be nearer the real one than the gap without.", "r²SCAN+U can choose the wrong magnetic order, or give one to a crystal that really has none."], "caution": "Some of these results are doubtful; see the notes after them.", "values": {"formation_energy_eV_per_atom": -2.212, "energy_above_hull_meV_per_atom": 0, "band_gap_eV": 1.98, "gap_is_direct": true, "least_direct_gap_eV": 1.98, "density_g_per_cm3": 5.85, "volume_Å3_per_atom": 21.29, "magnetic_order": "antiferromagnetic", "kind_of_order_is_decided_in_this_method": true, "net_moment_μB_per_formula_unit": 0.0, "band_gap_with_spin_orbit_eV": 1.37, "dimensions_of_bonding": 3, "is_polar": false, "nearest_neighbours_Å": {"Pu–O": 1.93, "Cs–O": 3.03, "Rb–O": 3.18}, "neighbours": {"Cs": "7 O (2 at 3.03 and 5 at 3.07 Å)", "Rb": "10 O (8 at 3.18 and 2 at 3.23 Å)", "Pu": "6 O (4 at 1.93 and 2 at 2.17 Å) [PuO₆ octahedron, uneven bonds]", "O1": "2 Pu at 2.17 Å (180° apart), 2 Cs at 3.07 Å and 2 Rb at 3.23 Å", "O2": "1 Pu at 1.93 Å, 3 Cs (1 at 3.03 and 2 at 3.07 Å) and 2 Rb at 3.18 Å"}, "shortest_distances_of_other_pairs_Å": {"Cs–Pu": 3.76, "Rb–Pu": 3.89, "Cs–Cs": 3.95}, "lowest_mixture_of_other_formulas": [{"formula": "CsRb2PuO5", "space_group": "Immm", "share_of_atoms": 0.5, "formation_energy_eV_per_atom": -2.232, "structure_is_from": "Alexandria"}, {"formula": "Cs2PuO4", "space_group": "I4/mmm", "share_of_atoms": 0.292, "formation_energy_eV_per_atom": -2.437, "structure_is_from": "the Materials Project"}, {"formula": "Cs5PuO6", "space_group": "C2/m", "share_of_atoms": 0.167, "formation_energy_eV_per_atom": -2.038, "structure_is_from": "Alexandria"}, {"formula": "CsO2", "space_group": "C2/c", "share_of_atoms": 0.042, "formation_energy_eV_per_atom": -1.056, "structure_is_from": "our own calculations"}], "energy_above_that_mixture_meV_per_atom": -2}, "structure": {"cell": {"a": 4.349, "b": 6.459, "c": 13.645}, "sites": [["Cs", "4i", 0, 0, 0.2751], ["Rb", "2b", 0, 0.5, 0.5], ["Pu", "2d", 0.5, 0, 0.5], ["O", "2c", 0.5, 0.5, 0], ["O", "8l", 0, 0.2894, 0.1007]], "relaxed_in": "r²SCAN+U (U = 1 eV on Pu)", "before_relaxation": {"source": "a calculated one from the Alexandria database", "space_group": "Immm", "cell": {"a": 4.371, "b": 6.62, "c": 13.789}, "sites": [["Cs", "4i", 0, 0, 0.2752], ["Rb", "2b", 0, 0.5, 0.5], ["Pu", "2d", 0.5, 0, 0.5], ["O", "2c", 0.5, 0.5, 0], ["O", "8l", 0, 0.2917, 0.1011]]}}, "notes_on_the_results": {"notes": ["Through its 6 O, Pu shares corners with 2 Pu (Pu–O–Pu 180°). That count leaves out Cs and Rb.", "The relaxed crystal is itself among the listed phases, one from Alexandria.", "Occupations of the f shells' natural orbitals, out of 1 for each spin, with U = 1 eV on Pu: Pu, majority 0.99, 0.57 × 2, 0.37, 0.24, 0.22 × 2 and minority 0.44 × 2, 0.24, 0.22, 0.20 × 2, 0.00. These 5f orbitals are found without spin–orbit coupling, which would mix them, so the real states are combinations of them.", "The electrons with a U may settle in several states, and this is the lowest that a search found in this cell."]}, "run_times": {"relaxation_and_ground_state": ["The learned potential PET-OMat, first guess at the structure, which DFT may not use (9 atoms): 8 s on 4 vCPUs (AMD EPYC).", "r²SCAN+U single point, 16 runs: from 10 s (9 atoms, 45 k-points, light settings) to 80 s (9 atoms, 240 k-points, spin-polarised) on 4 vCPUs (Intel Xeon), summing to 9.6 min.", "r²SCAN+U single point, 2 runs (spin-polarised): 26 s (9 atoms, 48 k-points) and 33 s (18 atoms, 120 k-points) on 16 vCPUs.", "r²SCAN+U search for the lowest filling of the orbitals, 2 runs (spin-polarised, light settings): 24 s (18 atoms, 8 k-points) and 93 s (9 atoms, 16 k-points) on 4 vCPUs (Intel Xeon).", "r²SCAN+U relaxation (9 atoms, 48 k-points, spin-polarised, 6 steps): 2.4 min on 4 vCPUs (Intel Xeon).", "r²SCAN+U single point with band energies, 3 runs (18 atoms, spin-polarised): from 10 s (3×3×3 k-mesh, bands at 11 k-points) to 59 s (120 k-points, bands at 30 k-points) on 16 vCPUs, summing to 98 s.", "r²SCAN+U+SOC single point with band energies, 2 runs (18 atoms, 3×3×3 k-mesh): 3.0 min (bands at 11 k-points) and 14 min (with a search for the band edges over many further k-points) on 16 vCPUs (Intel Xeon).", "Together these used 6.2 vCPU-hours."]}}